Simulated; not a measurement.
{"formula": "BaAg6Zn6", "space_group": "Immm", "property": "plasma frequency and Fermi velocity", "method": {"name": "r²SCAN", "program": "The DFT code and BoltzTraP2 26.3.1", "known_error": "In our tests on 28 metals, its plasma frequencies missed the measured ones by 13% in the median and were mostly too high, most of all in the magnets Fe and FeSn, at 1.7 and 2.6 times the measured."}, "notes": ["BoltzTraP2 interpolated the bands from 2702 irreducible k-points. The sums over the Fermi surface are at 300 K, without spin–orbit coupling. The plasma frequency is Drude's, unscreened. All electrons are taken to have one mean free path λ, which isn't calculated. Correlations that make electrons heavier are left out."], "values": {"plasma_frequency_eV": 5.61, "rms_fermi_velocity_1e5_m_per_s": 8.13, "resistivity_times_mean_free_path_1e-16_ohm_m2": 13.5, "lowest_plasma_frequency_eV": 5.39, "highest_plasma_frequency_eV": 5.92, "resistivity_times_mean_free_path_along_best_axis_1e-16_ohm_m2": 12.4, "resistivity_times_mean_free_path_along_worst_axis_1e-16_ohm_m2": 14.9}, "structure": {"cell": {"a": 5.163, "b": 9.453, "c": 9.553}, "sites": [["Ba", "2a", 0, 0, 0], ["Ag", "4g", 0, 0.3535, 0], ["Ag", "4h", 0, 0.2761, 0.5], ["Ag", "4i", 0, 0, 0.3505], ["Zn", "4j", 0.5, 0, 0.2408], ["Zn", "8k", 0.25, 0.25, 0.25]], "relaxed_in": "r²SCAN", "starting_structure": "a calculated one from the Alexandria database"}, "ground_state": {"method": "r²SCAN", "program": "dft", "energy_above_hull_meV_per_atom": 46, "magnetic_order": "none"}, "notes_on_the_results": {"notes": ["The plasma frequency is 5.92 eV along b, 5.51 along a and 5.39 along c, with a root mean square of 5.61. On their own k-mesh, these sums have 0.33 states per eV and atom at the Fermi level.", "The resistivity times λ is 12.4 × 10⁻¹⁶ Ω m² along b, 13.5 along a and 14.9 along c, with a harmonic mean of 13.5."]}, "run_times": {"this_property": ["r²SCAN single point with band energies, 12 runs (13 atoms, 180 k-points): from 7 s (bands at 59 k-points) to 1.7 min (bands at 901 k-points) on 16 vCPUs, summing to 9.7 min.", "BoltzTraP2, band interpolation and Boltzmann transport, 5 runs (13 atoms): from 6 s (7 bands, 59 irreducible k-points) to 43 s (8 bands, 2,702 irreducible k-points) on 4 vCPUs (Intel Xeon), summing to 79 s.", "Together these used 2.7 vCPU-hours."]}}